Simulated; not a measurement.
{"formula": "FeCl2", "space_group": "C2/m", "property": "the electronic and static permittivities, Born charges and optical vibrations at Γ", "method": {"name": "the dielectric response, starting from the crystal as relaxed in B3LYP", "program": "our DFT code", "in_general": "Perturbation theory gives the electronic permittivity and, except in most magnets, the Born charges. Where it can't take the ground state's functional, another stands in. Harmonic vibrations give the ions' part. Against measurements, r²SCAN's electronic permittivity was typically 5% off (HSE06's 2%), at worst 31% high or 66% low, and the top frequency 3%. Across 120 crystals, r²SCAN's static permittivity was typically 4% off below 20, and 21% above. Our DFT code gives the electrons' response and force constants. A repeat uses VASP. Our own scripts take slopes where runs give only forces or Berry phases, impose symmetry and sum rules, find the modes, and apply Gonze and Lee's formulas."}, "caution": "Some of these results are doubtful; see the notes after them.", "values": {"electronic_permittivity": null, "static_permittivity": null, "refractive_index": null, "birefringence": null, "lowest_optical_vibration_at_Γ_in_cm⁻¹": null, "highest_vibration_at_Γ_without_the_longitudinal_shift_in_cm⁻¹": null, "highest_vibration_at_Γ_with_the_longitudinal_shift_in_cm⁻¹": null}, "structure": {"cell": {"a": 6.242, "b": 3.783, "c": 8.652, "beta": 101.5}, "sites": [["Fe", "2a", 0, 0, 0], ["Cl", "4i", 0.2808, 0, 0.8393]], "relaxed_in": "B3LYP", "starting_structure": "a calculated one from the Materials Project"}, "notes_on_the_results": {"notes": ["Permittivity: no result. Its electrons found their state only from a start with a U, so the response's own runs could settle in another."], "on_the_method": {"caveats": ["Its layers, chains or molecules are all but unbound in this functional, so its volume probably depends on where the relaxation stopped."]}}, "run_times": {"this_calculation": ["Our DFT code, B3LYP relaxation (12 atoms, 24 k-points, spin-polarised, 2 steps): 13 min on 16 vCPUs (Intel Xeon).", "Our DFT code, r²SCAN single point (12 atoms, 90 k-points, spin-polarised): 16 s on 16 vCPUs (AMD EPYC).", "Our DFT code, r²SCAN single point (12 atoms, 24 k-points, spin-polarised): 19 s on 4 vCPUs (AMD EPYC).", "Together these used 3.5 vCPU-hours."]}}